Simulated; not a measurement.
{"formula": "Mg4Ni3Pd", "space_group": "R-3m", "property": "optical response and colour of a metal", "method": {"name": "r²SCAN", "program": "dft", "known_error": "In our tests on 21 metals, its reflectance near 633 nm missed the measured one by 4 percentage points in the median, but by 19 to 28 in copper, TiN and AuAl₂, and in an earlier test by 38 in VN."}, "notes": ["The spectrum is that of independent particles, without local fields or spin–orbit coupling. The free electrons' damping isn't calculated, but taken as 0.1 eV. The transitions between bands are smeared by 0.1 eV, and their lifetimes, which would smooth peaks and dips, are left out.", "A reflectance is a flat surface's at normal incidence, and the colour is that of its mirror reflection in daylight. They and ε are means over polarisations. The film is free-standing and has that mean ε, and the sunlight is AM1.5G. The sphere is far smaller than the wavelength, and a value for a range is a mean over photon energy. The dip is the lowest clear local minimum from 390 to 750 nm, and its place is only rough.", "These are the figures of the magnetic order that is given, and can change much with that order. The plasma energy and colour can be far off if the moments are false.", "The lowest plasmon is taken as the first energy at which ε₁ rises through zero with an ε₂ under 2, or under 5 if that zero is sharp. The strongest peak of energy loss can lie far higher. Over 8 eV ε₁ often grazes zero, so the plasmon can be many eV wide, and another zero could have counted. Its energy hasn't been tested against measurement."], "caution": "The crystal's structure or ground state is in some doubt; see the notes after the results.", "structure": {"cell": {"a": 4.319, "c": 21.179}, "sites": [["Mg", "6c", 0, 0, 0.1231], ["Mg", "6c", 0, 0, 0.3734], ["Ni", "3a", 0, 0, 0], ["Ni", "6c", 0, 0, 0.2507], ["Pd", "3b", 0, 0, 0.5]], "relaxed_in": "r²SCAN", "starting_structure": "a calculated one from the Alexandria database"}, "values": {"unscreened_plasma_energy_of_free_electrons_eV": 6.2, "least_unscreened_plasma_energy_over_polarisations_eV": 6.15, "polarisation_of_plasmon_and_onset": "none, as they are those of the mean ε", "lowest_plasmon_eV": 14.19, "interband_onset_eV": null, "reflectance_percent": {"450 nm": 50, "550 nm": 54, "633 nm": 62, "650 nm": 63}, "permittivity_at_633_nm": {"ε1": -7.7, "ε2": 12}, "dip_in_reflectance": {"wavelength_nm": 450, "reflectance_percent": 50}, "interband_ε2": {"0.5 eV": 40, "0.75 eV": 29, "1 eV": 22, "1.25 eV": 19, "1.5 eV": 16, "2 eV": 12, "3 eV": 12, "5 eV": 3.4}, "plasmonic_quality_−ε1/ε2_at_633_nm": 0.63, "colour_CIELAB": {"L*": 79, "a*": 5, "b*": 4, "C*": 6}, "sunlight_absorbed_by_an_opaque_piece_percent": 33, "daylight_through_a_10_nm_film_percent": 35, "width_of_hyperbolic_range_eV": 0.0, "absorption_of_a_small_sphere_in_water_um2_per_um3": {"400 to 700 nm": 22, "700 to 1350 nm": 5.1}, "mean_interband_ε2_from_800_to_2500_nm": 24}, "ground_state": {"method": "r²SCAN", "program": "dft", "energy_above_hull_meV_per_atom": 64, "magnetic_order": "ferromagnetic"}, "notes_on_the_results": {"notes": ["The mean ε₁ first rises through zero at 8.55 eV, but with an ε₂ of 2.3 that is too damped to count as a plasmon. With such a loss a zero counts only if its width is under a fifth of its energy, and this one's width is more than that energy. The lowest zero that is sharp, or has little loss, is the plasmon at 14.19 eV.", "The mean ε₂ of the transitions between bands is already over 1 at 0.3 eV, the lowest energy that is looked at, so no onset is given. A clear window, in which it stays under 1 just above the plasmon, is looked for only where the plasmon lies under 5 eV.", "At 633 nm, depending on the polarisation, it reflects 61% across c and 63% along c, a contrast of 2 points.", "The absorption of a small sphere of it in water has no strong, clear peak between 0.5 and 5 eV, but rises to 146 μm² per μm³ by 5 eV. The sphere's plasmon needs ε₁ near −3.5 and a small ε₂.", "The remaining notes are on the crystal's structure and ground state.", "DFT often gives a metal weak moments that the real one lacks, so this one's may not be real."]}, "run_times": {"this_property": ["r²SCAN single point with independent-particle optics (8 atoms, 864 k-points, 115 bands, k·p interpolation between the k-points, spin-polarised): 54 s on 16 vCPUs (AMD EPYC)."]}}